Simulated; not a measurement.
{"film": "amorphous GeSe", "guest": "Nb", "charge": "0", "method": "Plane-wave PAW DFT in our DFT code, at Γ, in fixed periodic cells with one added atom of the guest. Many starts were proposed by a learned potential, and r²SCAN found every structure here, with a cutoff of 330 eV, coarse grids and a held total spin. Energies are single points at those structures, with a free spin and the program's search for lower electronic states, in r²SCAN, r²SCAN+rVV10 and PBEsol at 570 eV, and in HSE06 and DD-PBE0 at 510 eV. (The cutoffs are smooth, and the program's warnings quote their upper ends, 10% higher.) Another method may prefer another site, spin or path than r²SCAN's. DD-PBE0 is PBE0 with 1/ε∞ of exact exchange, here 0.11. A full shell with a wide gap was tested for a magnetic state only in r²SCAN. There is no spin–orbit coupling, and no thermal or zero-point term. A cell's highest filled and lowest empty Kohn–Sham levels are given where they lie at the guest, shifted for its images, which can put them outside the gap.", "cells": "The film is modelled by 6 periodic cells, with no surface, which were chosen from 10 for a low energy and a wide gap. First a learned NEP potential quenched them from the melt at a median rate of about 0.5 K/ps under 0.3 GPa, and the learned PET-MAD-S 1.6 annealed those. r²SCAN, in an earlier build of our DFT code, then aged each by keeping whichever of over 100 local disturbances lowered it, and r²SCAN+rVV10 relaxed it to zero stress. This record uses 2 of them.", "check_against_measurements": "This film and charge haven't been checked. In the method's main check, which it missed, singly charged ions' barriers in SiO₂ and As₂Se₃ were about a quarter too low. Six looser comparisons were from 56% too low to 31% too high, and four disputed or doubtful measurements were missed by factors of 2 to 9.", "known_errors": "Cells' barriers scatter by a median 21% of their mean. A missed chain leaves a barrier too high, and a missed site too low. Searched twice as hard from another seed, 11 barriers under 2.8 eV moved by a mean of 7% (37% at worst). Higher ones are usually too high: 11 moved by a mean of 12% (39% at worst), mostly downwards. The RPA, at r²SCAN's structures, differed from 113 full shells' barriers by a mean of 4%, and VASP's r²SCAN from 14 barriers by 1%. In cells four times as large, 9 barriers at charge +1 moved by a mean of 1.4%, and 3 other saddles weren't found again. Real films have rarer and deeper traps, and other defects, than a few small cells do.", "film_alone": {"atoms_in_a_cell": {"Ge": 52, "Se": 52}, "density_g_per_cm3": 4.72, "r²SCAN_permittivity_at_Γ_as_a_median_of_three_cells": {"static": 15.19, "optical": 8.98}, "gap_at_Γ_eV": {"r²SCAN": 0.98, "r²SCAN+rVV10": 0.97, "PBEsol": 0.78, "HSE06": 1.33, "DD-PBE0": 1.3}}, "definitions": "A cell's barrier is the highest top on the lowest chain of hops found that takes the guest from its lowest site to a site at least 10 Å away, and counts from the lowest site. The search, in r²SCAN, pulled the guest from the low sites in many directions, ran elastic bands between some of them, converged the saddles that mattered, and relaxed to both sides of each. The other methods were run only at the first site and r²SCAN's one or two highest tops, so they can miss their own highest. It's that atom's own barrier, with no field and no other defect. The charge is the whole cell's, and the barrier has no correction for its images. The film's strain energy is that of its atoms as they stand, with the guest taken away, over the untouched film. Its lasting change compares the last site with the first, each emptied and relaxed. Two of the film's atoms count as bonded up to 0.33 Å over their covalent radii's sum, unless both are Si, Ge, B or P and they share two or more N, O or C neighbours. A bond is listed as broken or made only if their distance also changes by over 0.5 Å, and a metal's contacts with metals, Si or Ge aren't listed.", "this_charge's_mean_energy_over_the_stablest_at_mid-gap_eV": {"r²SCAN": 0.0, "HSE06": 0.0}, "mean_barrier_eV": {"r²SCAN": 2.3, "r²SCAN+rVV10": 2.28, "PBEsol": 2.24, "HSE06": 2.51, "DD-PBE0": 2.32}, "methods_spread_percent_of_r²SCAN's": 12, "methods_agree_on_the_cells'_order": true, "rates": {"about": "log₁₀ of the rate a second of such a move, from each method's mean barrier, with an assumed prefactor of 10¹³ a second, no field, and the film and the charge unchanged. An error of 0.2 eV is 1.5 powers of ten at 400 °C.", "100 °C": {"r²SCAN": -18.1, "r²SCAN+rVV10": -17.8, "PBEsol": -17.3, "HSE06": -20.9, "DD-PBE0": -18.3, "r²SCAN's_slowest_and_fastest_cells": [-22.7, -13.4]}, "400 °C": {"r²SCAN": -4.2, "r²SCAN+rVV10": -4.1, "PBEsol": -3.8, "HSE06": -5.8, "DD-PBE0": -4.4, "r²SCAN's_slowest_and_fastest_cells": [-6.8, -1.6]}}, "by_cell": {"cell 1": {"search": "5 paths that a learned potential proposed, 508 pulls (210 of them drawing together atoms of the film that had lost a bond) and 20 bands met 453 sites and 52 converged saddles, in 35,567 force calls, of which the last 4,220 gained little or nothing. It had gone on from a lower site that was found after it first ended.", "barrier_eV": {"r²SCAN": 1.95, "r²SCAN+rVV10": 1.94, "PBEsol": 1.99, "HSE06": 2.07, "DD-PBE0": 2.02}, "r²SCAN": {"lowest_site": {"film's_bonds_changed": {"broken": {"Ge–Se": 12, "Ge–Ge": 2}, "made": {"Ge–Se": 11, "Ge–Ge": 2}}, "neighbours_Å": "Se 2.40, Se 2.59, Se 2.61, Se 2.68, Se 2.74, Se 2.90", "guest's_Bader_charge_e": 1.63, "cell's_moment_μB": 1.0, "guest's_Hirshfeld_moment_μB": 0.8, "highest_filled_level": {"over_the_film's_valence_edge_eV": 0.34, "share_on_the_guest": 0.46}, "film's_strain_energy_eV": 3.82, "atoms_within_3.6_Å_of_the_guest_xyz": "Se 0.85 -0.83 -2.09; Se -2.33 -1.13 -0.04; Se -0.90 2.29 -0.86; Se 0.87 -2.06 1.48; Se 2.16 1.38 0.96; Se -1.01 0.57 2.66; Ge -0.80 1.05 -3.16"}, "highest_top": {"distance_from_the_lowest_site_Å": 10.2, "film's_bonds_changed_since_then": {"broken": {"Ge–Ge": 2, "Ge–Se": 11}, "made": {"Ge–Ge": 3, "Ge–Se": 11}}, "neighbours_Å": "Se 2.39, Se 2.61, Se 2.66, Ge 2.71, Se 2.83, Ge 3.02", "guest's_Bader_charge_e": 1.49, "cell's_moment_μB": 1.0, "guest's_Hirshfeld_moment_μB": 0.83, "film's_strain_energy_eV": 3.99, "atoms_within_3.6_Å_of_the_guest_xyz": "Se 0.18 -2.37 -0.27; Se -0.90 0.41 2.41; Se -2.43 0.17 -1.06; Ge 0.45 1.08 -2.44; Se 1.49 2.29 0.73; Ge -0.88 2.62 1.21; Ge -1.92 2.68 -1.18"}, "hops": [{"top_eV": 1.71, "top_is": "the highest point of a pull or a band, as no saddle converged", "neighbours_at_the_top_Å": "Se 2.41, Se 2.51, Se 2.58, Ge 2.73, Ge 2.85, Se 3.17", "next_site_eV": 0.82, "neighbours_there_Å": "Ge 2.60, Ge 2.63, Se 2.73, Se 2.77, Ge 2.78, Se 2.80, Se 2.92, Se 3.12", "guest_moves_Å": 4.1, "film's_largest_move_Å": 2.7, "lesser_sites_passed": 4}, {"top_eV": 1.31, "neighbours_at_the_top_Å": "Ge 2.62, Ge 2.72, Ge 2.72, Se 2.72, Se 2.73, Se 2.82, Se 2.83", "next_site_eV": 0.84, "guest_moves_Å": 0.9, "film's_largest_move_Å": 1.3}, {"top_eV": 1.47, "neighbours_at_the_top_Å": "Se 2.55, Se 2.56, Se 2.63, Ge 2.67, Se 2.68, Se 3.34", "next_site_eV": 0.95, "neighbours_there_Å": "Se 2.63, Se 2.67, Se 2.73, Se 2.75, Ge 2.76, Ge 2.77, Se 2.83, Ge 2.97", "guest_moves_Å": 2.7, "film's_largest_move_Å": 1.3, "lesser_sites_passed": 1}, {"top_eV": 1.86, "top_is": "the highest point of a pull or a band, as no saddle converged", "neighbours_at_the_top_Å": "Se 2.39, Se 2.44, Se 2.45, Se 2.62", "next_site_eV": 1.0, "neighbours_there_Å": "Se 2.39, Se 2.42, Se 2.54, Se 2.61", "guest_moves_Å": 2.5, "film's_largest_move_Å": 3.3, "lesser_sites_passed": 6}, {"top_eV": 1.69, "top_is": "the highest point of a pull or a band, as no saddle converged", "neighbours_at_the_top_Å": "Se 2.44, Se 2.60, Se 2.69, Se 2.83, Ge 2.85, Se 3.00, Ge 3.09", "next_site_eV": 0.76, "neighbours_there_Å": "Se 2.44, Se 2.44, Se 2.65, Se 2.73, Se 2.92, Ge 3.29", "guest_moves_Å": 0.8, "film's_largest_move_Å": 1.1, "lesser_sites_passed": 1}, {"top_eV": 1.95, "neighbours_at_the_top_Å": "Se 2.39, Se 2.61, Se 2.66, Ge 2.71, Se 2.83, Ge 3.02", "next_site_eV": 1.63, "neighbours_there_Å": "Se 2.36, Se 2.60, Se 2.62, Ge 2.70, Se 2.77, Ge 2.89", "guest_moves_Å": 1.8, "film's_largest_move_Å": 0.8}], "film's_bonds_changed_at_the_end": {"broken": {"Ge–Ge": 3, "Ge–Se": 10}, "made": {"Ge–Ge": 3, "Ge–Se": 10}}, "lasting_change_in_the_film_eV": 0.4}}, "cell 2": {"search": "172 pulls (61 of them drawing together atoms of the film that had lost a bond) and 11 bands met 194 sites and 22 converged saddles, in 12,999 force calls, of which the last 5,020 gained little or nothing.", "barrier_eV": {"r²SCAN+rVV10": 2.62, "PBEsol": 2.5, "HSE06": 2.96, "DD-PBE0": 2.63}, "r²SCAN": {"lowest_site": {"film's_bonds_changed": {"broken": {"Ge–Se": 7, "Ge–Ge": 4}, "made": {"Ge–Se": 5, "Ge–Ge": 2}}, "guest's_Bader_charge_e": 1.26, "cell's_moment_μB": 1.0, "guest's_Hirshfeld_moment_μB": 0.71, "highest_filled_level": {"over_the_film's_valence_edge_eV": 0.44, "share_on_the_guest": 0.42}, "film's_strain_energy_eV": 2.32, "atoms_within_3.6_Å_of_the_guest_xyz": "Ge -0.19 -1.91 -1.77; Ge 2.36 1.00 0.63; Ge -1.98 1.01 -1.43; Se -2.00 -1.35 1.08; Se -0.94 2.50 0.22; Ge -0.12 0.27 2.70; Se 1.77 1.06 -1.77; Se 1.82 -2.13 -0.14"}, "highest_top": {"distance_from_the_lowest_site_Å": 6.3, "film's_bonds_changed_since_then": {"broken": {"Ge–Se": 9, "Ge–Ge": 2}, "made": {"Ge–Se": 9, "Ge–Ge": 4}}, "neighbours_Å": "Se 2.43, Se 2.55, Se 2.67, Ge 2.74, Se 2.78, Ge 3.14", "guest's_Bader_charge_e": 1.46, "cell's_moment_μB": 1.0, "guest's_Hirshfeld_moment_μB": 0.92, "film's_strain_energy_eV": 3.7, "atoms_within_3.6_Å_of_the_guest_xyz": "Se 1.59 -1.68 0.75; Se 0.02 -0.02 -2.55; Se 0.63 1.14 2.33; Ge 0.86 2.45 -0.86; Se -2.60 0.68 0.72; Ge -0.99 2.75 1.16; Se -0.93 -3.06 -1.30"}, "hops": [{"top_eV": 2.11, "next_site_eV": 0.98, "guest_moves_Å": 2.5, "film's_largest_move_Å": 2.8, "lesser_sites_passed": 5}, {"top_eV": 2.59, "top_is": "the highest point of a pull or a band, as no saddle converged", "neighbours_at_the_top_Å": "Se 2.49, Se 2.49, Se 2.52, Se 2.61, Ge 2.75", "next_site_eV": 1.54, "neighbours_there_Å": "Se 2.60, Se 2.62, Se 2.65, Ge 2.72, Se 2.74, Se 2.76", "guest_moves_Å": 2.6, "film's_largest_move_Å": 1.2, "lesser_sites_passed": 2}, {"neighbours_at_the_top_Å": "Se 2.43, Se 2.55, Se 2.67, Ge 2.74, Se 2.78, Ge 3.14", "next_site_eV": 1.87, "neighbours_there_Å": "Se 2.51, Se 2.54, Ge 2.60, Se 2.61, Se 2.65, Ge 2.67", "guest_moves_Å": 1.4, "film's_largest_move_Å": 1.5, "lesser_sites_passed": 4}, {"top_eV": 2.61, "neighbours_at_the_top_Å": "Se 2.47, Se 2.54, Se 2.55, Ge 2.56, Ge 2.68", "next_site_eV": 1.08, "neighbours_there_Å": "Se 2.39, Se 2.56, Se 2.56, Ge 2.65, Se 2.66, Ge 3.14", "guest_moves_Å": 1.9, "film's_largest_move_Å": 3.2, "lesser_sites_passed": 3}, {"top_eV": 2.05, "neighbours_at_the_top_Å": "Se 2.46, Se 2.47, Se 2.48, Se 2.58, Ge 3.06, Ge 3.31", "next_site_eV": 1.21, "neighbours_there_Å": "Se 2.42, Se 2.51, Se 2.53, Se 2.57, Ge 2.77", "guest_moves_Å": 2.3, "film's_largest_move_Å": 2.0, "lesser_sites_passed": 5}, {"top_eV": 2.16, "neighbours_at_the_top_Å": "Se 2.45, Se 2.52, Se 2.54, Se 2.65, Ge 2.69, Ge 3.02", "next_site_eV": 1.16, "neighbours_there_Å": "Se 2.46, Se 2.55, Ge 2.67, Ge 2.68, Se 2.70, Se 2.76", "guest_moves_Å": 2.8, "film's_largest_move_Å": 2.0, "lesser_sites_passed": 4}], "film's_bonds_changed_at_the_end": {"broken": {"Ge–Ge": 3, "Ge–Se": 10}, "made": {"Ge–Se": 9, "Ge–Ge": 5}}, "lasting_change_in_the_film_eV": -0.48}}}, "run_times": ["further relaxations at one charge, in r²SCAN at the searches' cutoff, in our DFT code, 2 runs (105 atoms): 343 to 415 s each on one H100.", "a stretch of the search for hops, in r²SCAN at the searches' cutoff, in our DFT code, 7 runs (105 atoms): 799 to 2,917 s each on one H100.", "searches for saddles and their ends with a learned potential, and not DFT, 6 runs (105 atoms): 637 to 882 s each on one shared H100.", "bands that could complete a lower chain, in r²SCAN at the searches' cutoff, in our DFT code, 2 runs (105 atoms): 114 to 132 s each on one H100.", "relaxations of the film with the guest taken out, in r²SCAN at the searches' cutoff, in our DFT code, 3 runs (104 atoms): 691 to 1,251 s each on 4 vCPUs (AMD EPYC 9755).", "single points in r²SCAN, with the search for lower states, in our DFT code, 9 runs (104 to 105 atoms): 375 to 2,458 s each on 8 vCPUs (AMD EPYC 9755).", "saddles from proposed paths, in r²SCAN at the searches' cutoff, in our DFT code (105 atoms): 647 s on one H100.", "single points in r²SCAN, then r²SCAN+rVV10, then PBEsol, with the search for lower states, in our DFT code, 6 runs (105 atoms): 675 to 1,032 s each on 8 vCPUs (AMD EPYC 9755).", "single points in HSE06, then DD-PBE0, with the search for lower states, in our DFT code, 6 runs (105 atoms): 37 to 57 s each on one H100."]}